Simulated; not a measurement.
{"formula": "IrPTe", "space_group": "Pca2_1", "property": "elastic stiffness", "method": {"name": "r²SCAN, from the stresses under strains of about 1% with the atoms relaxed, at 0 K", "program": "dft", "known_error": "In our tests of r²SCAN on semiconductors and insulators without moments, the bulk modulus was typically 6% from the measured one (167 crystals), and the shear modulus 4%, mostly too high (57)."}, "notes": ["The constants are the independent ones, in Voigt's notation, with x along a and y in the plane of a and b.", "The first three moduli are a polycrystal's, as Hill's means of Reuss's and Voigt's bounds, and they give the sound speeds and the Debye temperature. The hydrostatic bulk modulus is a single crystal's, in the limit of zero pressure. The minimum conductivity is Cahill's estimate of what vibrations alone would carry in the same solid fully disordered, at high temperature, and isn't the crystal's.", "An elastically stable crystal can still have unstable vibrations.", "The values leave out spin–orbit coupling."], "caution": "The crystal's structure or ground state is in some doubt; see the notes after the results.", "structure": {"cell": {"a": 6.064, "b": 6.101, "c": 6.055}, "sites": [["Ir", "4a", 0.0201, 0.2228, 0], ["P", "4a", 0.122, 0.1185, 0.3703], ["Te", "4a", 0.1163, 0.6409, 0.1086]], "relaxed_in": "r²SCAN", "starting_structure": "a calculated one from the Alexandria database"}, "values": {"bulk_modulus_GPa": 164, "shear_modulus_GPa": 111, "young_modulus_GPa": 272, "poisson_ratio": 0.22, "elastically_stable": true, "elastic_constants_GPa": {"C11": 364, "C12": 71.0, "C13": 69.9, "C22": 330, "C23": 68.8, "C33": 365, "C44": 91.7, "C55": 98.7, "C66": 94.0}, "density_g_per_cm3": 10.4, "hydrostatic_bulk_modulus_GPa": 164, "bulk_modulus_bounds_GPa": [164, 164], "shear_modulus_bounds_GPa": [109, 113], "universal_anisotropy_index": 0.21, "bulk_over_shear_modulus": 1.47, "young_moduli_along_x_y_z_GPa": [340, 307, 342], "linear_compressibilities_along_x_y_z_per_TPa": [1.94, 2.21, 1.95], "longitudinal_sound_speed_km_per_s": 5.48, "transverse_sound_speed_km_per_s": 3.27, "mean_sound_speed_km_per_s": 3.62, "debye_temperature_K": 406, "minimum_lattice_thermal_conductivity_W_per_m_K": 0.95}, "ground_state": {"method": "r²SCAN", "program": "dft", "energy_above_hull_meV_per_atom": 5, "magnetic_order": "none"}, "notes_on_the_results": {"notes": ["The remaining notes are on the crystal's structure and ground state.", "Without spin–orbit coupling, a narrow gap in r²SCAN of a compound of Sb, Te, Hg or Tl can be too wide as well as too narrow."]}, "run_times": {"this_property": ["r²SCAN relaxation in a fixed cell for the elastic constants, 6 runs (12 atoms, 250 k-points): from 44 s (4 steps) to 65 s (5 steps) on 16 vCPUs (Intel Xeon), summing to 5.2 min."]}}